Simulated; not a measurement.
{"formula": "C16H14O4S", "space_group": "P-1", "property": "Bader charges", "method": {"name": "r²SCAN+rVV10, with Bader's analysis of the density", "program": "our DFT code", "known_error": "In our tests on over 100 crystals, our DFT code's and VASP's mean charges of an element differed by 0.01 e in the median, and by about 0.3 e at most, in perchlorates, where our DFT code's match a calculation with all the electrons."}, "notes": ["Sites are numbered by element in the order of the structure's list, and are given only where an element's atoms differ by 0.05 e or more.", "A Bader charge is not an oxidation state: in a salt it's usually smaller, and in an alloy it also counts how the atoms share the space.", "Our own script averages the atoms' charges, and gives any maximum of the density on a bond between two like atoms of a non-metal or metalloid to those atoms.", "The remaining notes are on the crystal's structure and ground state.", "In a crystal of molecules, the gap in r²SCAN+rVV10 was typically 35 to 45% narrower than by G₀W₀ in our tests."], "values": {"mean_charges_e": {"C": 0.19, "H": 0.1, "O": -1.2, "S": 0.32}, "charges_of_unlike_sites_e": {"C1": -0.01, "C2": 0.41, "C3": -0.25, "C4": -0.05, "C5": -0.03, "C6": 1.67, "C7": -0.25, "C8": 0.03, "C9": -0.05, "C10": -0.01, "C11": 1.04, "C12": -0.02, "C13": 0.59, "C14": 0.04, "C15": -0.05, "C16": -0.05, "H1": 0.05, "H2": 0.02, "H3": 0.04, "H4": 0.03, "H5": 0.07, "H6": 0.04, "H7": 0.13, "H8": 0.04, "H9": 0.07, "H10": 0.11, "H11": 0.64, "H12": 0.06, "H13": 0.08, "H14": 0.08, "O1": -1.16, "O2": -1.22, "O3": -1.21, "O4": -1.19}, "mean_basin_volumes_Å3": {"C": 9.6, "H": 6.2, "O": 16.0, "S": 25.7}}, "structure": {"cell": {"a": 7.69, "b": 8.995, "c": 10.356, "alpha": 83.99, "beta": 79.55, "gamma": 90.02}, "sites": [["C", "2i", 0.0181, 0.4409, 0.3321], ["C", "2i", 0.0183, 0.4509, 0.1859], ["C", "2i", 0.2114, 0.1594, 0.9607], ["C", "2i", 0.2183, 0.9127, 0.4615], ["C", "2i", 0.2559, 0.9297, 0.5858], ["C", "2i", 0.2791, 0.5917, 0.832], ["C", "2i", 0.2871, 0.897, 0.9872], ["C", "2i", 0.2893, 0.112, 0.8421], ["C", "2i", 0.3009, 0.8035, 0.3883], ["C", "2i", 0.3322, 0.96, 0.8574], ["C", "2i", 0.3421, 0.7456, 0.0043], ["C", "2i", 0.3803, 0.84, 0.6365], ["C", "2i", 0.4141, 0.7015, 0.8626], ["C", "2i", 0.4288, 0.8522, 0.77], ["C", "2i", 0.4246, 0.7124, 0.4386], ["C", "2i", 0.466, 0.7323, 0.5607], ["H", "2i", 0.0044, 0.4356, 0.8548], ["H", "2i", 0.0397, 0.3264, 0.3713], ["H", "2i", 0.1251, 0.5123, 0.3487], ["H", "2i", 0.1067, 0.5216, 0.6142], ["H", "2i", 0.1411, 0.4107, 0.1328], ["H", "2i", 0.1234, 0.9852, 0.4221], ["H", "2i", 0.168, 0.2707, 0.9777], ["H", "2i", 0.1874, 1.0133, 0.6431], ["H", "2i", 0.2714, 0.7876, 0.2922], ["H", "2i", 0.3163, 0.1865, 0.7518], ["H", "2i", 0.4348, 0.4744, 0.1287], ["H", "2i", 0.4353, 0.3368, 0.4009], ["H", "2i", 0.4298, 0.1181, 0.2471], ["H", "2i", 0.4902, 0.6276, 0.3811], ["O", "2i", 0.118, 0.6475, 0.8428], ["O", "2i", 0.3179, 0.4665, 0.8064], ["O", "2i", 0.3402, 0.661, 0.1049], ["O", "2i", 0.4219, 0.3651, 0.1451], ["S", "2i", 0.1902, 0.0227, 0.0905]], "relaxed_in": "r²SCAN+rVV10", "starting_structure": "a measured one from the Crystallography Open Database"}, "ground_state": {"method": "r²SCAN+rVV10", "program": "our DFT code", "energy_above_hull_meV_per_atom": 212, "magnetic_order": "none"}, "notes_on_the_results": {"notes": ["The basins leave out 6% of the cell, where the density is under 0.001 electrons per bohr³."]}, "run_times": {"this_property": ["Our DFT code, r²SCAN+rVV10 single point with Bader charges (70 atoms, 60 k-points): 37 s on 16 vCPUs (Intel Xeon)."]}}